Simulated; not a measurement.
{"formula": "Rb3Sc3TiS8", "space_group": "R-3m", "property": "electric field gradients and quadrupole couplings", "method": {"name": "r²SCAN+rVV10", "program": "dft", "known_error": "In our tests on 74 crystals, 83 quadrupole couplings of various elements lay typically 10% from the measured ones, and within 25% four times in five, though small ones can be far off."}, "notes": ["The gradients are for atoms at rest. Vzz is the tensor's principal value of largest size. A coupling is the size of eQVzz/h, for the isotope's tabulated quadrupole moment Q (Stone, IAEA, INDC(NDS)-0833, 2021). A site's number counts its element's sites in the structure's order.", "The remaining notes are on the crystal's structure and ground state.", "The gap in r²SCAN+rVV10 is typically 20 to 30% too narrow, by our tests."], "caution": "Some of these results are doubtful; see the notes after them.", "structure": {"cell": {"a": 7.441, "c": 23.119}, "sites": [["Rb", "9d", 0.5, 0, 0.5], ["Sc", "9e", 0.5, 0, 0], ["Ti", "3a", 0, 0, 0], ["S", "6c", 0, 0, 0.2721], ["S", "18h", 0.1599, 0.8401, 0.0596]], "relaxed_in": "r²SCAN+rVV10", "starting_structure": "a calculated one from the Alexandria database"}, "values": {"sites": {"Rb": {"Vzz_1e21_V_per_m2": -9.0, "asymmetry": 0.44, "isotope": "87Rb", "quadrupole_coupling_size_MHz": 29.0, "highest_NQR_line_MHz": 15.0}, "Sc": {"Vzz_1e21_V_per_m2": -0.68, "asymmetry": 0.94, "Vzz_axis": "towards a neighbouring S", "isotope": "45Sc", "quadrupole_coupling_size_MHz": 3.61, "highest_NQR_line_MHz": 0.699}, "Ti": {"Vzz_1e21_V_per_m2": 0.143, "asymmetry": 0.0, "isotope": "49Ti", "quadrupole_coupling_size_MHz": 0.852, "highest_NQR_line_MHz": 0.183}, "S1": {"Vzz_1e21_V_per_m2": 0.22, "asymmetry": 0.0, "isotope": "33S", "quadrupole_coupling_size_MHz": 0.377, "highest_NQR_line_MHz": 0.188}, "S2": {"Vzz_1e21_V_per_m2": 2.78, "asymmetry": 0.02, "isotope": "33S", "quadrupole_coupling_size_MHz": 4.66, "highest_NQR_line_MHz": 2.33}}}, "ground_state": {"method": "r²SCAN+rVV10", "program": "dft", "energy_above_hull_meV_per_atom": 19, "magnetic_order": "none"}, "notes_on_the_results": {"notes": ["Where the asymmetry is near 1, Vzz's sign and axis say little."]}, "run_times": {"this_property": ["r²SCAN+rVV10 single point with electric field gradients (15 atoms, 100 k-points): 33 s on 4 vCPUs (Intel Xeon)."]}}